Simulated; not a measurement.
{"formula": "Sc2Rh5P2", "space_group": "P4/mmm", "property": "Bader charges", "method": {"name": "r²SCAN, with Bader's analysis of the density", "program": "our DFT code", "known_error": "In our tests on over 100 crystals, our DFT code's and VASP's mean charges of an element differed by 0.01 e in the median, and by about 0.3 e at most, in perchlorates, where our DFT code's match a calculation with all the electrons."}, "notes": ["Sites are numbered by element in the order of the structure's list, and are given only where an element's atoms differ by 0.05 e or more.", "A Bader charge is not an oxidation state: in a salt it's usually smaller, and in an alloy it also counts how the atoms share the space.", "Our own script averages the atoms' charges, and gives any maximum of the density on a bond between two like atoms of a non-metal or metalloid to those atoms.", "Electrons between the atoms, as in an electride, count as an atom's unless the density has a maximum there."], "structure": {"cell": {"a": 3.992, "c": 8.4}, "sites": [["Sc", "1a", 0, 0, 0], ["Sc", "1b", 0, 0, 0.5], ["Rh", "1c", 0.5, 0.5, 0], ["Rh", "4i", 0, 0.5, 0.2399], ["P", "2h", 0.5, 0.5, 0.3654]], "relaxed_in": "r²SCAN", "starting_structure": "a calculated one from the Alexandria database"}, "values": {"mean_charges_e": {"Sc": 1.69, "Rh": -0.59, "P": -0.22}, "charges_of_unlike_sites_e": {"Sc1": 1.64, "Sc2": 1.74}, "mean_basin_volumes_Å3": {"Sc": 10.2, "Rh": 17.2, "P": 13.6}}, "ground_state": {"method": "r²SCAN", "program": "our DFT code", "energy_above_hull_meV_per_atom": 17, "magnetic_order": "none"}, "run_times": {"this_property": ["Our DFT code, r²SCAN single point with Bader charges (9 atoms, 648 k-points): 32 s on 4 vCPUs (AMD EPYC)."]}}